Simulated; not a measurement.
{"material": "amorphous Lu₂O₃ on InGaSb₂", "family": "amorphous insulators on silicon, germanium and other cubic channels", "design": {"channel": "InGaSb2", "host": "Lu", "guest": null, "share": 0.5, "nitrogen": 0}, "what": "one periodic stack of amorphous Lu₂O₃ and InGaSb₂(001), with two interfaces", "formula": "Ga24In24Lu64O108Sb40", "method": "A stack is periodic, with two abrupt interfaces on InGaSb₂(001), and has no native oxide, interlayer, hydrogen or fixed charge. Both of the channel's faces end in Ga and In. The insulator has just enough extra anions to take the electrons of the faces' cut bonds. The channel is an unstrained, ordered cell of eight atoms, and not a random alloy. The insulator was melted and quenched between the faces by the learned potential PET-MAD, with every mass set to 25 u, under restraints that keep the channel whole, its back bonds free of anions, the anions apart and the film unpolarised. Then r²SCAN relaxed it for up to about eight steps at one k-point, with the channel's inner planes held, and lined up the two sides by the potentials at their atoms. The insulator's edges are medians over 6 cells of the glass alone, which PET-MAD quenched and r²SCAN relaxed. They are from PBE0 with 1/ε∞ of exact exchange, in one snapshot of PET-MAD's zero-point and 300 K vibrations. The channel's edges are HSE06's at r²SCAN's lattice, with the valence edge raised as spin–orbit coupling raises r²SCAN's. The code is our DFT code, but for the channel's lattice and spin–orbit shift and the glass's ε∞, which are VASP's.", "check_against_measurements": {"summary": "This method failed its check, against internal photoemission from one group on 12 channels and photoemission from seven groups on silicon. Between channels, a change in the insulator's conduction edge over the channel's valence edge was 0.68 eV off (root mean square), where 0.5 was allowed and predicting no change gives 0.70. A change of insulator was 0.69 eV off for electrons, against 0.64, and 0.87 for holes, against 0.92. Without silica, both were about twice as far off as predicting no change. Against internal photoemission, the conduction edges of insulators other than silica lay 0.5 eV too low on silicon, on average, and 0.5 eV too high on germanium. Barriers for holes were 0.7 eV too high on average, and Al₂O₃'s and HfO₂'s on silicon 0.9 to 2.3 eV too high. Nine of the alloy channels weren't compared, SiGe among them. The channel's gap, which the barrier for electrons subtracts, is unchecked, as are the density, the permittivity and the bonds.", "properties": {}}, "caveats": ["The potential feels no long-range field, and it sets where the ions near the interface end up, and so the interface's dipole. Melting eight pairs again in r²SCAN moved their mean barriers by up to 0.7 eV, and the standard errors leave that out.", "A stack has a gap if r²SCAN gives it over 0.3 eV at its one k-point. The others are averaged in, and the mean is unsound if they are the majority.", "By our own rule, a cell is partly crystallised if its cations' strongest Bragg peak is over half a perfect crystal's. Glassy ones have 0.15 to 0.4 of it, and some lie between.", "The hybrid's gaps of these glasses can miss those of real films by about 2 eV either way. Silica's is 9.9 eV against a measured 8.9 (Afanas'ev and Stesmans, 2000)."], "caution": "Some of these results are doubtful; see the notes after them.", "this_stack": {"electron_barrier_ev": 2.538, "hole_barrier_ev": 2.836, "r2scan_gap_at_one_k_point_ev": 1.066}, "mean_of_all_stacks": {"electron_barrier_ev": 2.675, "hole_barrier_ev": 2.699, "percent_with_a_gap": 90.0}, "partly_crystallised": false, "strongest_bragg_peak_of_the_cations": 0.223, "mean_atom_of_the_channel_faces": {"bonds_to_insulator_anions": 2.062, "bonds_to_insulator_cations": 0.062, "bonds_along_the_face": 0.0, "share_with_under_four_bonds": 0.125}, "largest_force_left_ev_angstrom": 0.242, "quench_ps": 14.1, "structure_from_learned_potential": {"lattice_angstrom": [[12.697, 0.0, 0.0], [0.0, 12.697, 0.0], [0.0, 0.0, 32.406]], "sites_fractional": [["Ga", 0.9765, 0.9761, 0.4832], ["In", 0.2836, 0.289, 0.4871], ["Ga", 0.0025, 0.5289, 0.5005], ["In", 0.2918, 0.7791, 0.5094], ["Ga", 0.4369, 0.0067, 0.4952], ["In", 0.7177, 0.2563, 0.499], ["Ga", 0.4699, 0.5068, 0.4823], ["In", 0.7869, 0.7845, 0.4661], ["Sb", 0.105, 0.3819, 0.4479], ["Sb", 0.3844, 0.1382, 0.4364], ["Sb", 0.1304, 0.8652, 0.4467], ["Sb", 0.367, 0.6459, 0.4394], ["Sb", 0.6092, 0.3806, 0.4408], ["Sb", 0.8689, 0.1329, 0.4458], ["Sb", 0.6079, 0.8865, 0.4408], ["Sb", 0.8981, 0.6161, 0.4384], ["Ga", 0.9953, 0.2489, 0.395], ["In", 0.2468, 0.998, 0.393], ["Ga", 0.013, 0.7548, 0.3921], ["In", 0.2445, 0.5003, 0.394], ["Ga", 0.5079, 0.2547, 0.3893], ["In", 0.7526, 0.0037, 0.3922], ["Ga", 0.5012, 0.7504, 0.3917], ["In", 0.7492, 0.4975, 0.3915], ["Sb", 0.1164, 0.125, 0.3428], ["Sb", 0.3836, 0.375, 0.3428], ["Sb", 0.1164, 0.625, 0.3428], ["Sb", 0.3836, 0.875, 0.3428], ["Sb", 0.6164, 0.125, 0.3428], ["Sb", 0.8836, 0.375, 0.3428], ["Sb", 0.6164, 0.625, 0.3428], ["Sb", 0.8836, 0.875, 0.3428], ["Ga", 0.0, 0.0, 0.2939], ["In", 0.25, 0.25, 0.2939], ["Ga", 0.0, 0.5, 0.2939], ["In", 0.25, 0.75, 0.2939], ["Ga", 0.5, 0.0, 0.2939], ["In", 0.75, 0.25, 0.2939], ["Ga", 0.5, 0.5, 0.2939], ["In", 0.75, 0.75, 0.2939], ["Sb", 0.1164, 0.375, 0.2449], ["Sb", 0.3836, 0.125, 0.2449], ["Sb", 0.1164, 0.875, 0.2449], ["Sb", 0.3836, 0.625, 0.2449], ["Sb", 0.6164, 0.375, 0.2449], ["Sb", 0.8836, 0.125, 0.2449], ["Sb", 0.6164, 0.875, 0.2449], ["Sb", 0.8836, 0.625, 0.2449], ["Ga", 0.0, 0.25, 0.1959], ["In", 0.25, 0.0, 0.1959], ["Ga", 0.0, 0.75, 0.1959], ["In", 0.25, 0.5, 0.1959], ["Ga", 0.5, 0.25, 0.1959], ["In", 0.75, 0.0, 0.1959], ["Ga", 0.5, 0.75, 0.1959], ["In", 0.75, 0.5, 0.1959], ["Sb", 0.1164, 0.125, 0.1469], ["Sb", 0.3836, 0.375, 0.1469], ["Sb", 0.1164, 0.625, 0.1469], ["Sb", 0.3836, 0.875, 0.1469], ["Sb", 0.6164, 0.125, 0.1469], ["Sb", 0.8836, 0.375, 0.1469], ["Sb", 0.6164, 0.625, 0.1469], ["Sb", 0.8836, 0.875, 0.1469], ["Ga", 0.9941, 0.0044, 0.1009], ["In", 0.2379, 0.2639, 0.0972], ["Ga", 0.9942, 0.5064, 0.0962], ["In", 0.2536, 0.7476, 0.0984], ["Ga", 0.4989, 0.0016, 0.0963], ["In", 0.7505, 0.2496, 0.0984], ["Ga", 0.5008, 0.4981, 0.0987], ["In", 0.7453, 0.754, 0.0929], ["Sb", 0.1067, 0.3879, 0.0436], ["Sb", 0.3772, 0.1359, 0.0519], ["Sb", 0.0981, 0.863, 0.0559], ["Sb", 0.3948, 0.6285, 0.0481], ["Sb", 0.6215, 0.3783, 0.0486], ["Sb", 0.8927, 0.136, 0.0506], ["Sb", 0.6098, 0.8828, 0.0413], ["Sb", 0.8796, 0.6229, 0.0418], ["Ga", 0.0115, 0.2448, 0.9941], ["In", 0.1983, 0.0263, 0.02], ["Ga", 0.9823, 0.7707, 0.9962], ["In", 0.2501, 0.5154, 0.0008], ["Ga", 0.5096, 0.2544, 0.0001], ["In", 0.7852, 0.989, 0.0045], ["Ga", 0.5208, 0.7272, 0.9926], ["In", 0.7238, 0.5164, 0.9918], ["Lu", 0.0054, 0.8114, 0.7848], ["O", 0.6753, 0.8796, 0.9097], ["O", 0.8449, 0.1215, 0.6815], ["Lu", 0.3767, 0.3703, 0.8258], ["O", 0.1159, 0.1451, 0.9913], ["Lu", 0.8949, 0.9129, 0.9166], ["Lu", 0.7102, 0.7196, 0.9193], ["Lu", 0.538, 0.8786, 0.8711], ["Lu", 0.4794, 0.7737, 0.7921], ["O", 0.8743, 0.8809, 0.5038], ["Lu", 0.7192, 0.2093, 0.7088], ["O", 0.4458, 0.6687, 0.7412], ["O", 0.7573, 0.7401, 0.7391], ["O", 0.0352, 0.8535, 0.8671], ["Lu", 0.1495, 0.2475, 0.8197], ["Lu", 0.5344, 0.0261, 0.7508], ["Lu", 0.8651, 0.6285, 0.6955], ["O", 0.5192, 0.4351, 0.7844], ["O", 0.2493, 0.9826, 0.9598], ["O", 0.9879, 0.6803, 0.7407], ["O", 0.4624, 0.3405, 0.9585], ["O", 0.6078, 0.0546, 0.8536], ["O", 0.3461, 0.8652, 0.6554], ["O", 0.6099, 0.6385, 0.7862], ["Lu", 0.3699, 0.6442, 0.9035], ["Lu", 0.5023, 0.6637, 0.5721], ["Lu", 0.0781, 0.0545, 0.7467], ["O", 0.3208, 0.4109, 0.5936], ["O", 0.4712, 0.0007, 0.9084], ["Lu", 0.7701, 0.574, 0.5668], ["O", 0.0673, 0.1933, 0.8739], ["Lu", 0.0181, 0.4144, 0.6553], ["Lu", 0.1252, 0.6099, 0.7005], ["Lu", 0.2583, 0.8908, 0.828], ["Lu", 0.7425, 0.3002, 0.6008], ["O", 0.6694, 0.4476, 0.5903], ["O", 0.8746, 0.0221, 0.8674], ["O", 0.7948, 0.0529, 0.9437], ["Lu", 0.3944, 0.0665, 0.9563], ["O", 0.1191, 0.0309, 0.6808], ["O", 0.8898, 0.3318, 0.862], ["O", 0.2528, 0.8542, 0.5667], ["O", 0.2906, 0.7703, 0.7821], ["O", 0.9839, 0.4747, 0.7189], ["O", 0.9998, 0.1347, 0.7971], ["O", 0.3472, 0.6518, 0.5464], ["O", 0.6019, 0.2681, 0.5463], ["O", 0.1053, 0.5994, 0.5291], ["O", 0.0641, 0.7576, 0.9487], ["Lu", 0.9338, 0.8788, 0.5694], ["O", 0.6657, 0.7113, 0.5605], ["Lu", 0.5436, 0.1431, 0.5866], ["O", 0.5345, 0.0261, 0.5398], ["Lu", 0.1588, 0.8813, 0.9186], ["Lu", 0.2256, 0.6366, 0.8124], ["Lu", 0.6052, 0.6903, 0.7196], ["Lu", 0.3895, 0.5088, 0.746], ["Lu", 0.1594, 0.137, 0.9265], ["O", 0.2086, 0.2458, 0.5413], ["O", 0.9208, 0.4964, 0.5476], ["Lu", 0.8062, 0.4851, 0.8712], ["Lu", 0.314, 0.358, 0.92], ["O", 0.1579, 0.7819, 0.6879], ["Lu", 0.3262, 0.782, 0.7147], ["O", 0.9675, 0.9225, 0.7309], ["Lu", 0.3427, 0.1863, 0.754], ["O", 0.1035, 0.4088, 0.5949], ["O", 0.5122, 0.8388, 0.591], ["Lu", 0.4215, 0.1087, 0.8536], ["O", 0.4485, 0.7428, 0.9446], ["Lu", 0.2244, 0.2768, 0.6061], ["O", 0.3647, 0.5479, 0.816], ["O", 0.6826, 0.2259, 0.9012], ["Lu", 0.3309, 0.5113, 0.6472], ["O", 0.2449, 0.7503, 0.8737], ["Lu", 0.0394, 0.0235, 0.8506], ["O", 0.5624, 0.1549, 0.7092], ["Lu", 0.3041, 0.0516, 0.6686], ["O", 0.2633, 0.0887, 0.6059], ["Lu", 0.9837, 0.3178, 0.5644], ["Lu", 0.169, 0.0814, 0.5526], ["O", 0.4839, 0.2715, 0.8654], ["O", 0.0678, 0.1882, 0.5941], ["O", 0.3095, 0.3598, 0.7633], ["O", 0.2276, 0.3723, 0.8601], ["O", 0.3078, 0.1959, 0.8207], ["O", 0.6937, 0.631, 0.8652], ["O", 0.466, 0.0326, 0.6313], ["Lu", 0.0238, 0.6306, 0.59], ["O", 0.828, 0.5392, 0.802], ["O", 0.4845, 0.5395, 0.6138], ["O", 0.9473, 0.2699, 0.9443], ["O", 0.632, 0.8477, 0.8158], ["O", 0.4991, 0.1553, 0.7923], ["Lu", 0.0031, 0.1405, 0.6516], ["O", 0.42, 0.9324, 0.8231], ["O", 0.0605, 0.7958, 0.6072], ["O", 0.782, 0.1671, 0.8281], ["Lu", 0.4958, 0.4028, 0.5678], ["O", 0.0562, 0.664, 0.8222], ["O", 0.4771, 0.716, 0.856], ["Lu", 0.2432, 0.5218, 0.5537], ["O", 0.1635, 0.3153, 0.9407], ["Lu", 0.5814, 0.3686, 0.9096], ["Lu", 0.6876, 0.4628, 0.7703], ["Lu", 0.0407, 0.3639, 0.8995], ["Lu", 0.6367, 0.0674, 0.921], ["O", 0.1207, 0.9423, 0.7935], ["O", 0.4557, 0.4451, 0.6893], ["O", 0.2979, 0.6316, 0.6907], ["Lu", 0.7472, 0.7183, 0.8077], ["O", 0.0413, 0.0029, 0.9232], ["O", 0.8513, 0.8576, 0.7995], ["O", 0.5465, 0.5402, 0.5285], ["O", 0.1873, 0.4497, 0.6787], ["Lu", 0.5232, 0.8818, 0.6568], ["O", 0.8696, 0.7895, 0.6695], ["Lu", 0.4852, 0.2805, 0.6753], ["O", 0.0312, 0.9952, 0.5356], ["Lu", 0.0145, 0.6849, 0.8882], ["Lu", 0.6216, 0.8765, 0.5435], ["O", 0.5918, 0.7143, 0.6551], ["O", 0.9424, 0.984, 0.624], ["Lu", 0.8935, 0.2676, 0.7999], ["O", 0.1725, 0.546, 0.7612], ["Lu", 0.9958, 0.534, 0.7811], ["O", 0.8649, 0.7426, 0.9022], ["Lu", 0.7503, 0.9954, 0.8207], ["O", 0.8758, 0.8628, 0.9816], ["O", 0.8784, 0.712, 0.5765], ["O", 0.2803, 0.5268, 0.9401], ["O", 0.316, 0.0404, 0.5251], ["O", 0.437, 0.8634, 0.512], ["Lu", 0.5443, 0.5551, 0.8387], ["O", 0.6601, 0.4114, 0.8453], ["O", 0.6965, 0.5433, 0.7123], ["O", 0.6454, 0.6603, 0.9766], ["O", 0.9018, 0.3236, 0.6216], ["Lu", 0.1458, 0.3578, 0.733], ["O", 0.3614, 0.026, 0.7321], ["O", 0.4559, 0.4839, 0.8886], ["Lu", 0.6292, 0.2333, 0.829], ["O", 0.998, 0.5888, 0.6527], ["O", 0.3296, 0.2156, 0.6843], ["O", 0.1755, 0.1916, 0.7556], ["O", 0.5498, 0.1319, 0.9726], ["O", 0.044, 0.3641, 0.7918], ["O", 0.3725, 0.4187, 0.5119], ["O", 0.7091, 0.0219, 0.7564], ["O", 0.69, 0.1446, 0.6132], ["O", 0.3265, 0.1753, 0.9178], ["O", 0.8295, 0.2765, 0.5437], ["O", 0.9727, 0.5202, 0.892], ["O", 0.6621, 0.3321, 0.6674], ["O", 0.718, 0.4685, 0.9305], ["Lu", 0.0215, 0.8741, 0.6689], ["Lu", 0.2231, 0.7711, 0.6217], ["Lu", 0.742, 0.7646, 0.6243], ["O", 0.7558, 0.9084, 0.5827], ["Lu", 0.382, 0.9544, 0.5779], ["Lu", 0.8482, 0.1848, 0.8962], ["O", 0.6918, 0.9128, 0.6687], ["O", 0.4716, 0.2757, 0.6121], ["O", 0.7497, 0.3053, 0.7631], ["O", 0.0619, 0.2695, 0.6859], ["Lu", 0.799, 0.8966, 0.7253], ["O", 0.2119, 0.0035, 0.8728], ["Lu", 0.7792, 0.0198, 0.6333], ["O", 0.2061, 0.6094, 0.6099], ["O", 0.5128, 0.8558, 0.7277], ["O", 0.7699, 0.5953, 0.6337], ["Lu", 0.6267, 0.5017, 0.6522]]}, "structure_after_r2scan": {"lattice_angstrom": [[12.697, 0.0, 0.0], [0.0, 12.697, 0.0], [0.0, 0.0, 32.406]], "sites_fractional": [["Ga", 0.9703, 0.9772, 0.4871], ["In", 0.2754, 0.2919, 0.4909], ["Ga", 0.0087, 0.5233, 0.4962], ["In", 0.2778, 0.7826, 0.5086], ["Ga", 0.4403, 0.02, 0.5], ["In", 0.7064, 0.2497, 0.4958], ["Ga", 0.4707, 0.5063, 0.4788], ["In", 0.7859, 0.7778, 0.4696], ["Sb", 0.1063, 0.3782, 0.4447], ["Sb", 0.3768, 0.1404, 0.44], ["Sb", 0.1195, 0.8671, 0.447], ["Sb", 0.3636, 0.6485, 0.4391], ["Sb", 0.6067, 0.3802, 0.4383], ["Sb", 0.8667, 0.1306, 0.4462], ["Sb", 0.6062, 0.8778, 0.4414], ["Sb", 0.8996, 0.6188, 0.437], ["Ga", 0.9932, 0.2459, 0.3945], ["In", 0.2448, 0.9967, 0.3944], ["Ga", 0.011, 0.7558, 0.3907], ["In", 0.2456, 0.5006, 0.3937], ["Ga", 0.5027, 0.251, 0.3897], ["In", 0.7491, 0.9985, 0.3933], ["Ga", 0.5006, 0.7483, 0.3913], ["In", 0.7494, 0.4984, 0.3915], ["Sb", 0.1164, 0.125, 0.3428], ["Sb", 0.3836, 0.375, 0.3428], ["Sb", 0.1164, 0.625, 0.3428], ["Sb", 0.3836, 0.875, 0.3428], ["Sb", 0.6164, 0.125, 0.3428], ["Sb", 0.8836, 0.375, 0.3428], ["Sb", 0.6164, 0.625, 0.3428], ["Sb", 0.8836, 0.875, 0.3428], ["Ga", 0.0, 0.0, 0.2939], ["In", 0.25, 0.25, 0.2939], ["Ga", 0.0, 0.5, 0.2939], ["In", 0.25, 0.75, 0.2939], ["Ga", 0.5, 0.0, 0.2939], ["In", 0.75, 0.25, 0.2939], ["Ga", 0.5, 0.5, 0.2939], ["In", 0.75, 0.75, 0.2939], ["Sb", 0.1164, 0.375, 0.2449], ["Sb", 0.3836, 0.125, 0.2449], ["Sb", 0.1164, 0.875, 0.2449], ["Sb", 0.3836, 0.625, 0.2449], ["Sb", 0.6164, 0.375, 0.2449], ["Sb", 0.8836, 0.125, 0.2449], ["Sb", 0.6164, 0.875, 0.2449], ["Sb", 0.8836, 0.625, 0.2449], ["Ga", 0.0, 0.25, 0.1959], ["In", 0.25, 0.0, 0.1959], ["Ga", 0.0, 0.75, 0.1959], ["In", 0.25, 0.5, 0.1959], ["Ga", 0.5, 0.25, 0.1959], ["In", 0.75, 0.0, 0.1959], ["Ga", 0.5, 0.75, 0.1959], ["In", 0.75, 0.5, 0.1959], ["Sb", 0.1164, 0.125, 0.1469], ["Sb", 0.3836, 0.375, 0.1469], ["Sb", 0.1164, 0.625, 0.1469], ["Sb", 0.3836, 0.875, 0.1469], ["Sb", 0.6164, 0.125, 0.1469], ["Sb", 0.8836, 0.375, 0.1469], ["Sb", 0.6164, 0.625, 0.1469], ["Sb", 0.8836, 0.875, 0.1469], ["Ga", 0.9913, 0.0058, 0.1005], ["In", 0.2426, 0.2588, 0.0982], ["Ga", 0.9934, 0.5051, 0.097], ["In", 0.2558, 0.746, 0.0982], ["Ga", 0.5026, 0.9976, 0.0964], ["In", 0.7577, 0.2412, 0.0977], ["Ga", 0.5031, 0.4966, 0.0979], ["In", 0.7474, 0.7509, 0.0928], ["Sb", 0.1107, 0.3847, 0.046], ["Sb", 0.3774, 0.1279, 0.0524], ["Sb", 0.0966, 0.859, 0.0571], ["Sb", 0.4008, 0.6324, 0.0468], ["Sb", 0.6206, 0.3684, 0.0495], ["Sb", 0.9074, 0.1413, 0.0483], ["Sb", 0.6184, 0.8834, 0.0404], ["Sb", 0.8794, 0.6155, 0.0422], ["Ga", 0.0533, 0.2616, 0.9834], ["In", 0.1989, 0.0196, 0.0202], ["Ga", 0.9846, 0.7615, 0.9975], ["In", 0.2538, 0.5137, 0.004], ["Ga", 0.5092, 0.2416, 0.0013], ["In", 0.7997, 0.9875, 0.0054], ["Ga", 0.5323, 0.7264, 0.9913], ["In", 0.7249, 0.5025, 0.9936], ["Lu", 0.0081, 0.7902, 0.7879], ["O", 0.6862, 0.8625, 0.9085], ["O", 0.8619, 0.1289, 0.6776], ["Lu", 0.3764, 0.3488, 0.8292], ["O", 0.1176, 0.1323, 0.9882], ["Lu", 0.8926, 0.8953, 0.9165], ["Lu", 0.7167, 0.7011, 0.921], ["Lu", 0.5337, 0.8473, 0.8782], ["Lu", 0.4778, 0.7556, 0.7938], ["O", 0.8656, 0.8827, 0.5076], ["Lu", 0.7332, 0.207, 0.707], ["O", 0.4402, 0.6507, 0.7387], ["O", 0.7541, 0.7252, 0.7406], ["O", 0.0409, 0.831, 0.8652], ["Lu", 0.151, 0.2276, 0.8173], ["Lu", 0.5488, 0.0136, 0.7465], ["Lu", 0.8609, 0.6164, 0.6983], ["O", 0.5431, 0.4074, 0.7853], ["O", 0.2534, 0.9669, 0.9615], ["O", 0.9926, 0.6623, 0.7412], ["O", 0.4649, 0.3286, 0.9595], ["O", 0.6103, 0.0477, 0.855], ["O", 0.3548, 0.8606, 0.6511], ["O", 0.6053, 0.62, 0.7861], ["Lu", 0.3747, 0.6296, 0.905], ["Lu", 0.5152, 0.6644, 0.5687], ["Lu", 0.088, 0.0298, 0.7487], ["O", 0.319, 0.4093, 0.5928], ["O", 0.4764, 0.9842, 0.9104], ["Lu", 0.7768, 0.5661, 0.5655], ["O", 0.0712, 0.175, 0.873], ["Lu", 0.9767, 0.4029, 0.6605], ["Lu", 0.1389, 0.603, 0.6958], ["Lu", 0.258, 0.8627, 0.8328], ["Lu", 0.7192, 0.2866, 0.5982], ["O", 0.6657, 0.4424, 0.5862], ["O", 0.8784, 0.0054, 0.8673], ["O", 0.8004, 0.0393, 0.9434], ["Lu", 0.3979, 0.0544, 0.9572], ["O", 0.1273, 0.0095, 0.6841], ["O", 0.8986, 0.3196, 0.8594], ["O", 0.2432, 0.8545, 0.5681], ["O", 0.293, 0.7514, 0.7824], ["O", 0.9173, 0.4589, 0.7212], ["O", 0.0087, 0.1163, 0.797], ["O", 0.3548, 0.665, 0.5465], ["O", 0.5846, 0.2624, 0.5393], ["O", 0.1118, 0.5859, 0.527], ["O", 0.0674, 0.7393, 0.9509], ["Lu", 0.9508, 0.8667, 0.5724], ["O", 0.6799, 0.7082, 0.5549], ["Lu", 0.525, 0.1344, 0.5801], ["O", 0.5653, 0.0215, 0.5313], ["Lu", 0.1618, 0.8626, 0.9221], ["Lu", 0.2298, 0.6069, 0.8042], ["Lu", 0.6014, 0.6814, 0.7184], ["Lu", 0.4267, 0.4811, 0.7489], ["Lu", 0.1636, 0.1135, 0.9238], ["O", 0.1942, 0.2591, 0.5441], ["O", 0.9177, 0.49, 0.5396], ["Lu", 0.8108, 0.4713, 0.8724], ["Lu", 0.3177, 0.3461, 0.923], ["O", 0.1632, 0.7761, 0.6917], ["Lu", 0.3343, 0.7797, 0.7132], ["O", 0.9702, 0.9067, 0.7342], ["Lu", 0.3525, 0.1655, 0.7553], ["O", 0.0688, 0.4189, 0.6007], ["O", 0.5339, 0.84, 0.588], ["Lu", 0.4314, 0.0857, 0.8529], ["O", 0.4787, 0.7356, 0.9379], ["Lu", 0.1921, 0.3073, 0.6152], ["O", 0.3703, 0.5218, 0.8127], ["O", 0.6917, 0.2127, 0.9043], ["Lu", 0.3478, 0.5071, 0.6465], ["O", 0.2494, 0.7357, 0.8815], ["Lu", 0.042, 0.003, 0.8506], ["O", 0.5801, 0.1428, 0.7067], ["Lu", 0.3063, 0.0502, 0.6674], ["O", 0.2115, 0.1261, 0.6201], ["Lu", 0.9604, 0.3223, 0.5641], ["Lu", 0.1674, 0.0981, 0.5589], ["O", 0.4918, 0.2518, 0.8646], ["O", 0.0363, 0.1877, 0.5886], ["O", 0.3263, 0.3434, 0.763], ["O", 0.2248, 0.3545, 0.862], ["O", 0.312, 0.1793, 0.8216], ["O", 0.6923, 0.6152, 0.8666], ["O", 0.4531, 0.0319, 0.6278], ["Lu", 0.0315, 0.6037, 0.5924], ["O", 0.8299, 0.5309, 0.8051], ["O", 0.4915, 0.5416, 0.6108], ["O", 0.9543, 0.265, 0.9415], ["O", 0.6273, 0.8288, 0.8197], ["O", 0.5048, 0.1321, 0.7905], ["Lu", 0.0296, 0.1222, 0.6487], ["O", 0.419, 0.9075, 0.8288], ["O", 0.064, 0.7778, 0.6119], ["O", 0.7866, 0.1524, 0.8291], ["Lu", 0.4957, 0.4013, 0.5647], ["O", 0.0669, 0.6379, 0.8219], ["O", 0.472, 0.6894, 0.8551], ["Lu", 0.2585, 0.5292, 0.5504], ["O", 0.1608, 0.3076, 0.9442], ["Lu", 0.5882, 0.348, 0.9106], ["Lu", 0.7062, 0.4526, 0.7677], ["Lu", 0.0479, 0.3526, 0.8948], ["Lu", 0.641, 0.0553, 0.9216], ["O", 0.1263, 0.9201, 0.7954], ["O", 0.4711, 0.4362, 0.6867], ["O", 0.3041, 0.6478, 0.6754], ["Lu", 0.7434, 0.7035, 0.8094], ["O", 0.0425, 0.9818, 0.923], ["O", 0.8521, 0.8362, 0.8021], ["O", 0.5457, 0.5404, 0.525], ["O", 0.2096, 0.4394, 0.6757], ["Lu", 0.5336, 0.88, 0.6555], ["O", 0.8703, 0.7811, 0.6724], ["Lu", 0.4961, 0.2683, 0.6745], ["O", 0.0418, 0.9893, 0.5364], ["Lu", 0.0239, 0.6673, 0.8889], ["Lu", 0.6555, 0.8816, 0.5444], ["O", 0.6014, 0.718, 0.6542], ["O", 0.9554, 0.9727, 0.626], ["Lu", 0.8989, 0.2475, 0.7994], ["O", 0.167, 0.5217, 0.754], ["Lu", 0.9926, 0.5138, 0.7779], ["O", 0.8718, 0.7215, 0.904], ["Lu", 0.7472, 0.9762, 0.8241], ["O", 0.8795, 0.8536, 0.9824], ["O", 0.889, 0.6983, 0.5776], ["O", 0.2871, 0.5142, 0.943], ["O", 0.3528, 0.0717, 0.5448], ["O", 0.4123, 0.8788, 0.5105], ["Lu", 0.5511, 0.5323, 0.8401], ["O", 0.6663, 0.3946, 0.8498], ["O", 0.6902, 0.5347, 0.711], ["O", 0.6535, 0.6502, 0.9801], ["O", 0.8702, 0.3394, 0.6185], ["Lu", 0.175, 0.3405, 0.7284], ["O", 0.3697, 0.0106, 0.7287], ["O", 0.4497, 0.4593, 0.8873], ["Lu", 0.6341, 0.2223, 0.8261], ["O", 0.0018, 0.5745, 0.6577], ["O", 0.3427, 0.2098, 0.6891], ["O", 0.1829, 0.1741, 0.7532], ["O", 0.5523, 0.1218, 0.9729], ["O", 0.052, 0.3462, 0.7859], ["O", 0.3712, 0.4223, 0.5099], ["O", 0.7154, 0.0022, 0.7598], ["O", 0.6785, 0.1225, 0.6065], ["O", 0.3276, 0.1645, 0.9199], ["O", 0.8128, 0.268, 0.5419], ["O", 0.9769, 0.5051, 0.8924], ["O", 0.671, 0.324, 0.667], ["O", 0.7188, 0.4593, 0.932], ["Lu", 0.0257, 0.8603, 0.6718], ["Lu", 0.2285, 0.758, 0.6232], ["Lu", 0.7553, 0.7555, 0.6253], ["O", 0.778, 0.8983, 0.587], ["Lu", 0.3881, 0.9265, 0.5779], ["Lu", 0.8554, 0.1709, 0.8967], ["O", 0.6972, 0.9205, 0.6714], ["O", 0.5012, 0.2808, 0.6118], ["O", 0.7557, 0.2901, 0.7642], ["O", 0.0789, 0.2739, 0.6753], ["Lu", 0.8031, 0.8801, 0.7274], ["O", 0.2132, 0.9852, 0.8747], ["Lu", 0.7876, 0.0212, 0.6336], ["O", 0.2035, 0.5995, 0.6064], ["O", 0.5151, 0.8423, 0.7258], ["O", 0.7732, 0.5854, 0.6334], ["Lu", 0.6309, 0.4904, 0.65]]}, "definitions": "The barrier for holes is the channel's valence edge less the insulator's, and that for electrons is the insulator's conduction edge less the channel's. By our own rule, the glass's valence edge passes over one filled level for every 20 anions, which in oxides usually puts it 0.2 to 0.7 eV under the highest, and with nitrogen can put it further. Its conduction edge passes over up to as many empty levels that are spread over fewer than ten atoms.", "notes_on_the_results": {"caveats": ["The channel has next to no gap in this calculation, and any that the real one has would lower the barrier for electrons."]}, "run_times": ["r²SCAN and HSE06 on the channel's crystal in our DFT code (8 atoms): 296 s on 16 vCPUs (Intel Xeon).", "melt, quench and vibrations of the glass with PET-MAD, 6 runs (100 atoms): 776 to 1,995 s each on 4 vCPUs (AMD EPYC, Intel Xeon).", "r²SCAN relaxation of the glass in our DFT code, 6 runs (100 atoms): 135 to 831 s each on 16 vCPUs (AMD EPYC).", "levels of the glass in our DFT code, once with HSE06 and twice with dielectric-dependent PBE0, 6 runs (100 atoms): 531 to 915 s each on 16 vCPUs (AMD EPYC, Intel Xeon).", "melt and quench of the insulator on the channel with PET-MAD, 10 runs (260 atoms): 646 to 1,400 s each on 16 vCPUs (AMD EPYC, Intel Xeon).", "r²SCAN relaxation of the stack in our DFT code, 10 runs (260 atoms): 502 to 1,540 s each on 16 vCPUs (AMD EPYC, Intel Xeon)."]}